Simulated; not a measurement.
{"formula": "Ca4RhCu3", "space_group": "Pmm2", "property": "electric field gradients and quadrupole couplings", "method": {"name": "r²SCAN", "program": "dft", "known_error": "In our tests on 74 crystals, 83 quadrupole couplings of various elements lay typically 10% from the measured ones, and within 25% four times in five, though small ones can be far off."}, "notes": ["The gradients are for atoms at rest. Vzz is the tensor's principal value of largest size. A coupling is the size of eQVzz/h, for the isotope's tabulated quadrupole moment Q (Stone, IAEA, INDC(NDS)-0833, 2021). A site's number counts its element's sites in the structure's order."], "caution": "Some of these results are doubtful; see the notes after them.", "structure": {"cell": {"a": 4.156, "b": 4.186, "c": 10.676}, "sites": [["Ca", "1a", 0, 0, 0], ["Ca", "1b", 0, 0.5, 0.2955], ["Ca", "1c", 0.5, 0, 0.5203], ["Ca", "1d", 0.5, 0.5, 0.7914], ["Rh", "1a", 0, 0, 0.714], ["Cu", "1b", 0, 0.5, 0.5893], ["Cu", "1c", 0.5, 0, 0.2072], ["Cu", "1d", 0.5, 0.5, 0.0957]], "relaxed_in": "r²SCAN", "starting_structure": "a calculated one from the Alexandria database"}, "values": {"sites": {"Ca1": {"Vzz_1e21_V_per_m2": -1.07, "asymmetry": 0.94, "isotope": "43Ca", "quadrupole_coupling_size_MHz": 1.06, "highest_NQR_line_MHz": 0.205}, "Ca2": {"Vzz_1e21_V_per_m2": 0.89, "asymmetry": 0.93, "isotope": "43Ca", "quadrupole_coupling_size_MHz": 0.875, "highest_NQR_line_MHz": 0.17}, "Ca3": {"Vzz_1e21_V_per_m2": -1.69, "asymmetry": 0.39, "isotope": "43Ca", "quadrupole_coupling_size_MHz": 1.67, "highest_NQR_line_MHz": 0.353}, "Ca4": {"Vzz_1e21_V_per_m2": -2.01, "asymmetry": 0.75, "isotope": "43Ca", "quadrupole_coupling_size_MHz": 1.98, "highest_NQR_line_MHz": 0.399}, "Rh": {"Vzz_1e21_V_per_m2": 2.56, "asymmetry": 0.32}, "Cu1": {"Vzz_1e21_V_per_m2": 3.74, "asymmetry": 0.98, "isotope": "63Cu", "quadrupole_coupling_size_MHz": 19.9, "highest_NQR_line_MHz": 11.4}, "Cu2": {"Vzz_1e21_V_per_m2": 2.75, "asymmetry": 0.81, "Vzz_axis": "along a", "isotope": "63Cu", "quadrupole_coupling_size_MHz": 14.6, "highest_NQR_line_MHz": 8.08}, "Cu3": {"Vzz_1e21_V_per_m2": -3.06, "asymmetry": 0.71, "Vzz_axis": "along b", "isotope": "63Cu", "quadrupole_coupling_size_MHz": 16.3, "highest_NQR_line_MHz": 8.79}}}, "ground_state": {"method": "r²SCAN", "program": "dft", "energy_above_hull_meV_per_atom": 23, "magnetic_order": "none"}, "notes_on_the_results": {"notes": ["By Löwdin's projections, Cu1's d orbitals hold 9.75 electrons, and dxy + dx²−y² − (dxz + dyz)/2 − dz² is −0.02, with z along the axis of Vzz; Cu2's d orbitals hold 9.79 electrons, and dxy + dx²−y² − (dxz + dyz)/2 − dz² is −0.01, with z along the axis of Vzz; Cu3's d orbitals hold 9.79 electrons, and dxy + dx²−y² − (dxz + dyz)/2 − dz² is +0.01, with z along the axis of Vzz. These counts move charge from anions to cations, so they compare only between sites with like neighbours, and to about 0.03 electron. A positive imbalance makes Vzz more positive, but uneven p orbitals, which aren't counted, often outweigh it.", "At Ca1, Ca2, Ca3, Ca4 and Rh, a coarser mesh of k-points may change the gradient by up to a quarter, or by 0.04 × 10²¹ V/m² where it is small.", "Where the asymmetry is near 1, Vzz's sign and axis say little."]}, "run_times": {"this_property": ["r²SCAN single point with electric field gradients, 2 runs (8 atoms): 25 s (968 k-points) and 48 s (2,160 k-points) on 16 vCPUs (AMD EPYC).", "r²SCAN single point (8 atoms, 486 k-points): 73 s on 4 vCPUs (AMD EPYC).", "Together these used 24 vCPU-minutes."]}}